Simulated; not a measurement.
{"formula": "GaAlO2", "space_group": "R-3m", "property": "optical response and colour of a metal", "method": {"name": "r²SCAN", "program": "dft", "known_error": "In our tests on 21 metals, its reflectance near 633 nm missed the measured one by 4 percentage points in the median, but by 19 to 28 in copper, TiN and AuAl₂, and in an earlier test by 38 in VN."}, "notes": ["The spectrum is that of independent particles, without local fields or spin–orbit coupling. The free electrons' damping isn't calculated, but taken as 0.1 eV. The transitions between bands are smeared by 0.1 eV, and their lifetimes, which would smooth peaks and dips, are left out."], "caution": "Some of these results are doubtful; see the notes after them.", "structure": {"cell": {"a": 2.801, "c": 18.183}, "sites": [["Ga", "3a", 0, 0, 0], ["Al", "3b", 0, 0, 0.5], ["O", "6c", 0, 0, 0.1128]], "relaxed_in": "r²SCAN", "starting_structure": "a calculated one from the Alexandria database"}, "values": {"unscreened_plasma_energy_of_free_electrons_eV": null, "polarisation_of_plasmon_and_onset": "none, as they are those of the mean ε", "lowest_plasmon_eV": null, "interband_onset_eV": null, "reflectance_percent": {"450 nm": 47, "550 nm": 45, "633 nm": 36, "650 nm": 35}, "permittivity_at_633_nm": {"ε1": 12, "ε2": 11}, "interband_ε2": {"0.5 eV": 12, "0.75 eV": 8.5, "1 eV": 7.4, "1.25 eV": 7.1, "1.5 eV": 7.6, "2 eV": 11, "3 eV": 5.2, "5 eV": 1.5}, "colour_CIELAB": {"L*": 72, "a*": -7, "b*": -4, "C*": 8}, "sunlight_absorbed_by_an_opaque_piece_percent": 63, "daylight_through_a_10_nm_film_percent": 41, "width_of_hyperbolic_range_eV": 0.0, "absorption_of_a_small_sphere_in_water_um2_per_um3": {"400 to 700 nm": 11, "700 to 1350 nm": 2.9}, "mean_interband_ε2_from_800_to_2500_nm": 8.0}, "ground_state": {"method": "r²SCAN", "program": "dft", "energy_above_hull_meV_per_atom": 97, "magnetic_order": "none"}, "notes_on_the_results": {"notes": ["A reflectance is a flat surface's at normal incidence, and the colour is that of its mirror reflection in daylight. They and ε are means over polarisations. The film is free-standing, and the sunlight is AM1.5G. The sphere is far smaller than the wavelength, and a value for a range is a mean over photon energy.", "The crystal is so anisotropic that the film is calculated from the whole tensor of ε, and not from its mean. The film's value is the daylight that passes through flat grains which are much wider than the wavelength, averaged over all their orientations, for unpolarised light that falls face on. A single crystal 10 nm thick would pass 17 to 50%, depending on its orientation. A film whose grains are far smaller than its thickness would pass 29%, by Bruggeman's effective medium. We haven't tested either model of the grains against a measured film, and grains of a size between them can give a value outside both.", "In this method it is a semimetal, whose few free carriers depend on how the Fermi level is smeared. Their plasma energy comes out about 0.9 eV (1.1 across c and 0.2 along c), which is too rough to count as a value, and the plasmon gets none either.", "Up to 8 eV, the mean ε₂ of the transitions between bands has local peaks of 22 at 2.3 eV and 3.0 at 5.4 eV. It is already over 1 at 0.3 eV, the lowest energy that is looked at, so no onset is given.", "At 633 nm, by axis, ε is 15 + 16i across c and 5.7 + 0.42i along c. Depending on the polarisation, it reflects 45% across c and 17% along c, a contrast of 28 points.", "Between 0.5 and 5 eV, a small sphere of it in water absorbs with its most prominent peak at 3.88 eV, where its cross-section for each volume is 84 μm² per μm³ and ε is −2.4 + 2.9i for the polarisation that absorbs most. The sphere's plasmon needs ε₁ near −3.5 and a small ε₂.", "From 2.33 eV to 5.07 eV, ε₁ is negative for one polarisation and positive for another. But to count as hyperbolic it has to be larger in size than ε₂ in both, and no such range is 0.05 eV wide. Within that stretch it comes nearest at 3.40 eV, where ε is −4.4 + 4.6i across c and 5.2 + 0.13i along c.", "The remaining notes are on the crystal's structure and ground state.", "The ground state's bands, in r²SCAN, touch or overlap only slightly, and that functional can close a real gap."]}, "run_times": {"this_property": ["r²SCAN single point with independent-particle optics (4 atoms, 800 k-points, 15 empty bands): 75 s on 4 vCPUs (AMD EPYC)."]}}